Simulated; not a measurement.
{"formula": "SrAl2GeO6", "space_group": "C2/c", "property": "point defect", "of": {"defect": "N on O's site", "site": ["O", "8f", 0.1354, 0.2117, 0.698]}, "method": {"name": "DD-RSH-CAM supercell at one k-point, with the atoms held where r²SCAN left them after a search in PBEsol, and corrected for its size", "program": "VASP 6.6.1, with our DFT code for the band gap and the permittivities, and pydefect 0.10.1 for the correction", "known_error": "Four deep acceptors' levels were 0.4 to 1.2 eV deeper than measured."}, "notes": ["Charges from +1 to −1 were calculated, in a supercell of 80 atoms whose images lie 10.2 Å apart. There, at one mean-value k-point, away from Γ, VASP relaxed twelve defect structures with PBEsol, and then, with r²SCAN, the best at each charge that the defect held. A relaxation stops, often at its first step in the second functional, once it is predicted to gain under 4 meV more in the first or 8 meV in the second, and that gain is counted. One that runs out of steps may have up to 50 meV left. The size correction (after Kumagai and Oba) uses a static permittivity of 6.3 to 8.3 by axis. Of three sites it is on the one that is lowest at a charge of −1, by 0.14 and 0.57 eV in PBEsol. Its other charges were started only there, and on another site its levels may differ.", "Each charge's spin was chosen at a k-point that splits degenerate levels, and in PBEsol unless another came close there, so a higher one may be the true one. Only the nearest neighbours are listed, so longer bonds may be left out.", "In our tests on nine oxides of Zn, Cd or main-group metals, DD-RSH-CAM's gap was always wider than the measured one, by 0.7 eV on average. So this gap may be too wide, and levels may lie nearer one edge or both than is given.", "The remaining notes are on the crystal's structure and ground state.", "The gap in r²SCAN is typically 20 to 30% too narrow, by our tests."], "caution": "Some of these results are doubtful; see the notes after them.", "structure": {"cell": {"a": 9.625, "b": 10.931, "c": 5.618, "beta": 110.07}, "sites": [["Sr", "4e", 0, 0.1542, 0.25], ["Al", "8f", 0.2362, 0.08, 0.8419], ["Ge", "4e", 0, 0.6947, 0.25], ["O", "8f", 0.0779, 0.3739, 0.0439], ["O", "8f", 0.1354, 0.2117, 0.698], ["O", "8f", 0.179, 0.0229, 0.0849]], "relaxed_in": "r²SCAN", "starting_structure": "a calculated one from the Alexandria database"}, "values": {"host_band_gap_eV": 8.13, "stable_charges": [1, 0, -1], "transition_levels": [{"charges": "+1/0", "above_valence_band_eV": 2.95, "below_conduction_band_eV": 5.18}, {"charges": "0/-1", "above_valence_band_eV": 4.74, "below_conduction_band_eV": 3.38}]}, "ground_state": {"method": "r²SCAN", "program": "our DFT code", "energy_above_hull_meV_per_atom": 60, "magnetic_order": "none"}, "notes_on_the_results": {"notes": ["VASP then ran DD-RSH-CAM on three of the defect's structures and on the perfect cell, with the atoms held. Those are the states that were stable in r²SCAN or might become so, and the hybrid hasn't tested any other charge. The valence-band top is the perfect cell's highest level, moved by r²SCAN's step from its k-point to the true top, and the gap of 8.1 eV is DD-RSH-CAM's by our DFT code. DD-RSH-CAM's share of exact exchange falls from 100% at short range to 37% at long range, which is the inverse of the crystal's electronic permittivity, and is half way between at 0.4 Å.", "As the Fermi level rises through the gap, the defect's charge goes from +1 to 0, then −1. (+1/0) lies 2.95 eV above the valence-band top and 5.18 eV below the conduction-band bottom. (0/−1) lies 4.74 eV above the valence-band top and 3.38 eV below the conduction-band bottom.", "Counting from the valence-band top, the study from r²SCAN's energies, in HSE06's gap of 5.6 eV, has (+1/0) at 1.16 eV; (0/−1) at 2.76 eV. That puts (+1/0) 4.46 eV and (0/−1) 2.86 eV below HSE06's conduction-band bottom.", "At a charge of −1, it has 1 Ge at 1.78 Å, 1 Al at 1.81 Å and 1 Sr at 2.53 Å, where O had 1 Ge at 1.76 Å, 1 Al at 1.77 Å and 1 Sr at 2.49 Å, and lies 0.4 Å off the site. At a charge of 0, with one unpaired electron and 84% of the atoms' spin on one N, it has 1 Ge at 1.85 Å, 1 Al at 1.86 Å and 1 Sr at 2.56 Å, where O had 1 Ge at 1.76 Å, 1 Al at 1.77 Å and 1 Sr at 2.49 Å. At a charge of +1, with two unpaired electrons and 84% of the atoms' spin on one N, it has 1 Ge at 1.91 Å, 1 Al at 1.92 Å and 1 Sr at 2.81 Å, where O had 1 Ge at 1.76 Å, 1 Al at 1.77 Å and 1 Sr at 2.49 Å.", "At a charge of +1, DD-RSH-CAM leaves a force of 1.0 eV/Å, net of any in the perfect cell, on an atom, so that state might gain up to some tenths of an eV by relaxing."]}, "run_times": {"this_property": ["Our DFT code, r²SCAN DFPT permittivity and Born charges with their ground state (20 atoms, 36 k-points, further k-points of its own for the field's response): 18 s on 16 vCPUs (AMD EPYC).", "Our DFT code, RPA@r²SCAN dielectric matrix at one q-point with its ground state (20 atoms, 2 k-points, 1,158 empty bands, 150 eV screening cutoff): 34 s on 16 vCPUs (Intel Xeon).", "Our DFT code, DD-RSH-CAM single point (20 atoms, 24 k-points): 64 s on 16 vCPUs (Intel Xeon).", "Our DFT code, r²SCAN single point (20 atoms, 36 k-points): 25 s on 4 vCPUs (Intel Xeon).", "Our DFT code, HSE06 single point (20 atoms, 24 k-points): 62 s on 16 vCPUs (Intel Xeon).", "Our DFT code, r²SCAN single point with band energies (20 atoms, 75 k-points, bands at 4 k-points): 32 s on 4 vCPUs (Intel Xeon).", "Our DFT code, r²SCAN DFPT Γ-point phonons, permittivity and Born charges with their ground state (20 atoms, 36 k-points, further k-points of its own for the field's response): 82 s on 16 vCPUs (Intel Xeon).", "pydefect, finite-size charge corrections, 13 runs: 2 to 3 s each on 4 vCPUs (AMD EPYC), summing to 29 s.", "Its runs, timed or not, include those on the perfect crystal, and the semilocal search for the defect's structures."]}}